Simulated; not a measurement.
{"formula": "EuAg2Te2", "space_group": "P-3m1", "property": "magnetic ordering temperature, exchange couplings and magnons", "method": {"name": "r²SCAN+U (U = 5.4 eV on Eu) linear response, with a classical Monte Carlo", "program": "The DFT code and UppASD 6.0.2", "known_error": "It gave 0.5 to 2.9 times the measured one, and came within a quarter for none."}, "notes": ["These values belong to the calculated collinear order, which may well not be the real one, and another order would have others.", "The spins are turned slightly, with all the electrons free to relax, and the energy is mapped on E = −Σ J e·e over pairs of unit vectors, so a positive J favours parallel spins.", "The model leaves out anisotropy, which can hold a collinear order against a small gain.", "The Curie–Weiss temperature is much rougher than an ordering temperature, and can have the wrong sign where couplings compete.", "A coupling's neighbours are the number of such pairs that an atom of its first site has, on average.", "With the same couplings, quantum spins S would have mean-field and Curie–Weiss temperatures (S + 1)/S times as large as these classical ones.", "The model leaves out the spins' dipolar energy, which matters where they order at a few kelvin.", "With a U the couplings and magnons may still be too strong. Classical spins order too low, which can hide that in the temperature.", "The values leave out spin–orbit coupling.", "The remaining notes are on the crystal's structure and ground state.", "r²SCAN can make the volume of a compound of divalent Eu 5% too small.", "r²SCAN puts europium's filled 4f states too high, so the real gap may be much wider than r²SCAN's.", "The ground state's two gaps alone don't show whether spin–orbit coupling has inverted the bands.", "With spin–orbit coupling a gap in r²SCAN+rVV10 is usually too narrow, unless the bands are inverted, so it needn't be nearer the real one than the gap without.", "r²SCAN+rVV10 can choose the wrong magnetic order, or give one to a crystal that really has none."], "caution": "Some of these results are doubtful; see the notes after them.", "values": {"curie_temperature_K": null, "mean_field_temperature_K": null, "curie_weiss_temperature_K": 3.4, "model_keeps_the_order": false, "magnon_bandwidth_meV": null, "mean_spins_with_what_they_induce_μB": {"Eu": 7.0}, "chief_couplings": [{"pair": "Eu–Eu", "distance_Å": 4.63, "neighbours": 6, "J_meV": 0.2}, {"pair": "Eu–Eu", "distance_Å": 7.54, "neighbours": 2, "J_meV": 0.03}, {"pair": "Eu–Eu", "distance_Å": 8.03, "neighbours": 6, "J_meV": -0.01}, {"pair": "Eu–Eu", "distance_Å": 9.27, "neighbours": 6, "J_meV": -0.04}, {"pair": "Eu–Eu", "distance_Å": 11.01, "neighbours": 6, "J_meV": -0.1}, {"pair": "Eu–Eu", "distance_Å": 11.01, "neighbours": 6, "J_meV": 0.0}]}, "structure": {"cell": {"a": 4.633, "c": 7.537}, "sites": [["Ag", "2d", "1/3", "2/3", 0.3769], ["Eu", "1a", 0, 0, 0], ["Te", "2d", "1/3", "2/3", 0.757]], "relaxed_in": "r²SCAN+rVV10", "starting_structure": "a calculated one from the Alexandria database"}, "ground_state": {"method": "r²SCAN+rVV10", "program": "dft", "energy_above_hull_meV_per_atom": 15, "magnetic_order": "ferromagnetic", "kind_of_order_is_decided_in_this_method": false}, "notes_on_the_results": {"notes": ["Europium's couplings are weak, so they can be sensitive to the PAW data, to the U, and to the orbitals on which that acts, which here are orthogonalised pseudo-atomic ones.", "In this calculation it is an insulator.", "All of one atom's couplings add up to: Eu +0.88 meV. The model fades them out between 7 and 14 Å, and each sum is of the faded ones, though the chief couplings are given whole.", "Cooled in UppASD, the model ends in another collinear order, 0.07 meV per spin below this order. That gain is 13.1% of the cooled state's energy. In that state the Eu–Eu pairs at 8.85 Å that are parallel in this order have a mean cosine of −1.00, and the Eu–Eu pairs at 11.01 Å that are parallel in this order have a mean cosine of −1.00.", "In a classical Monte Carlo (UppASD) the cooled state orders at 2.1 K, against 3.9 K in mean field. Since that state isn't the collinear order that was calculated, neither of its temperatures is given as a value. Couplings from small turns may not hold so far from the calculated order, so they suggest only that turning some spins would lower it.", "The response is on a k-mesh of 196 points, with a smearing of 0.05 eV.", "The remaining notes are on the crystal's structure and ground state.", "Learned potentials relaxed some other structures of this formula and put them higher, and DFT didn't calculate them, so one may still be lower.", "The magnetic order is undecided, since the lowest states are too close to rank with confidence.", "The gap depends on the order: in r²SCAN+rVV10 and on the same k-points, another state, with opposed spins and no net moment, has a gap that is 0.13 eV wider."]}, "run_times": {"this_property": ["r²SCAN+U single point (5 atoms, 144 k-points, spin-polarised, light settings): 10 s on 4 vCPUs (Intel Xeon).", "r²SCAN+U single point with exchange couplings (5 atoms, 196 k-points, spin-polarised): 4.6 min on 4 vCPUs (Intel Xeon).", "UppASD, classical Heisenberg Monte Carlo temperature scan with the model's ground state (1 spin and 37 couplings per cell, supercells of some thousands of spins): 2.4 min on 2 vCPUs (AMD EPYC).", "Together these used 24 vCPU-minutes."]}}